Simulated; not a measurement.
{"formula": "RbLaBe2F8", "space_group": "R-3", "property": "Bader charges", "method": {"name": "r²SCAN, with Bader's analysis of the density", "program": "our DFT code", "known_error": "In our tests on over 100 crystals, our DFT code's and VASP's mean charges of an element differed by 0.01 e in the median, and by about 0.3 e at most, in perchlorates, where our DFT code's match a calculation with all the electrons."}, "notes": ["A Bader charge is not an oxidation state: in a salt it's usually smaller, and in an alloy it also counts how the atoms share the space.", "Our own script averages the atoms' charges, and gives any maximum of the density on a bond between two like atoms of a non-metal or metalloid to those atoms.", "The remaining notes are on the crystal's structure and ground state.", "The gap of a halide in r²SCAN is typically 25 to 35% too narrow, by our tests."], "caution": "The crystal's structure or ground state is in some doubt; see the notes after the results.", "structure": {"cell": {"a": 5.149, "c": 22.693}, "sites": [["Rb", "3a", 0, 0, 0], ["La", "3b", 0, 0, 0.5], ["Be", "6c", 0, 0, 0.2542], ["F", "6c", 0, 0, 0.3192], ["F", "18f", 0.0174, 0.2899, 0.7735]], "relaxed_in": "r²SCAN", "starting_structure": "a calculated one from the Alexandria database"}, "values": {"mean_charges_e": {"Rb": 0.92, "La": 2.43, "Be": 1.78, "F": -0.86}, "mean_basin_volumes_Å3": {"Rb": 24.4, "La": 19.1, "Be": 1.3, "F": 15.9}}, "ground_state": {"method": "r²SCAN", "program": "our DFT code", "energy_above_hull_meV_per_atom": 69, "magnetic_order": "none"}, "notes_on_the_results": {"notes": ["The remaining notes are on the crystal's structure and ground state.", "Started from a learned potential's guess instead, DFT relaxes the crystal into another form, with space group R-3 and 14.30 Å³ per atom, which is 29 meV per atom lower, and which the energy above the hull doesn't count."]}, "run_times": {"this_property": ["Our DFT code, r²SCAN single point with Bader charges (12 atoms, 196 k-points): 5 s on 4 vCPUs (AMD EPYC)."]}}